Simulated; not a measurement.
{"title": "First ligand exchange, on hydroxylated bixbyite Y₂O₃(111), with 3.1 bridging OH per nm²: HfCl₄ binds at O–H and loses Cl as HCl", "sort": "first ligand exchange", "process": "Steps of this sort occur in a precursor's half-cycle of atomic layer deposition. These molecules and this surface are one of many combinations that were calculated for comparison, and need not be a working process.", "equation": "O–H* + HfCl₄ → O–HfCl₃* + HCl", "notation": "A star marks what is bound to the surface.", "surface": "hydroxylated bixbyite Y₂O₃(111), with 3.1 bridging OH per nm²", "molecules": ["HfCl₄, hafnium tetrachloride", "HCl, hydrogen chloride"], "series": [{"series": "on several surfaces: HfCl₄ binds at X–H and loses Cl as HCl", "what_changes": "the surface", "here": "hydroxylated bixbyite Y₂O₃(111), with 3.1 bridging OH per nm²"}, {"series": "on hydroxylated bixbyite Y₂O₃(111), with 3.1 bridging OH per nm²: MCl₄ binds at O–H and loses Cl as HCl", "what_changes": "the central atom M", "here": "Hf"}, {"series": "on hydroxylated bixbyite Y₂O₃(111), with 3.1 bridging OH per nm²: HfL₄ binds at O–H and loses L as HL", "what_changes": "the ligand L", "here": "Cl"}], "method": {"slab": "The slab was cut from the bulk crystal, with 3 trilayers, of which the lowest is held. Water was split on it, at places that were sought with the learned potential PET-MAD and ranked in r²SCAN+rVV10. Its back has the same ending, which is held too. The cell has r²SCAN+rVV10's own lattice constants. For this record DFT relaxed all but the 49 held atoms of the slab's 138 (Y₄₈H₁₂O₇₈), in a periodic cell of 14.97 by 14.97 Å at 120° (1.94 nm²) that is 25 Å high.", "dft": "Plane-wave PAW DFT in our DFT code, with a cutoff of 540 eV (around which the plane waves fade out), the Γ point alone, Gaussian smearing of 0.01 eV and a dipole correction. Each gas is one molecule in a box, at the same cutoff. Structures were converged on r²SCAN+rVV10's own forces, to 0.03 eV/Å unless a doubt says otherwise, by our optimiser, in which a learned potential only chooses the next point. Each energy is then a single point with a search for lower electronic states, magnetic ones included. The values in HSE06-D3(BJ), rev-vdW-DF2, RPBE and ωB97M-V are such single points on r²SCAN+rVV10's structures, and not those methods' own minima or saddles. RPBE has no dispersion term, so can put a state that dispersion binds, as it does a large adsorbed molecule, far too high.", "search": "Paths were searched with the potential PET-MAD (PET-MAD-S 1.6, learned from r²SCAN without spin), with D3(BJ) added. From 16 choices of reacting atoms it relaxed 202 poses with the bonds half made, tried to climb from 32 of them to saddles, and drove the bonds from 20 other starts, and found 12 paths, repeats included. The choices were of these sorts: at an OH bonded to three Y, with that group's own hydrogen; at an OH bonded to three Y, with the proton of a neighbour, an OH bonded to three Y; at an O atom bonded to four Y, with the proton of a neighbour, an OH bonded to three Y; at an OH bonded to three Y, with that group's own hydrogen, from a start that also touches an O atom bonded to four Y; at an OH bonded to three Y, with that group's own hydrogen, from a start that also touches an OH bonded to three Y; at an OH bonded to three Y, with that group's own hydrogen, from a start that also touches an O atom bonded to three Y. A second learned potential made 159 further searches for saddles and relaxed 200 poses of the adsorbed gas. 7 of the lowest paths were then tried in DFT. The record gives one that runs downhill from the gas if there is one, and otherwise the lowest, preferring those without side reactions. Each saddle has a negative curvature in DFT, and was followed down on both sides. A lower path, or another reaction altogether, may exist. Any barrier between the gas and the path's start wasn't searched for in DFT.", "zero_point_terms": "They are harmonic, from the vibrations of 10 atoms at and around the reacting bonds, with all the others held. Each is for r²SCAN+rVV10's own states, and needn't suit a method whose value is between others.", "warnings": "The optimiser's points go through the program's interface for dynamics, which can warn of a trajectory's energy whenever the search jumps to an unrelated structure. A real change of electronic state at a given structure shows against its single point, and is then listed as a doubt."}, "known_errors": ["This sort of step missed our check against measurements. Against 4 measured apparent activation energies, of silanes with silica's OH and of water with Al–CH₃, with zero-point terms added, r²SCAN+rVV10 was off by 0.27 eV on average (31% of their mean size), and too low in 2. On the same structures the error was 0.26 eV (30%) in HSE06-D3(BJ), 0.28 eV (33%) in rev-vdW-DF2, 0.48 eV (56%) in RPBE. Of 5 differences over 0.3 eV between those cases, r²SCAN+rVV10 had the right sign in 3, and was off by 0.45 eV (55%) on average. One reference was measured in supercritical CO₂, and one is our slope through two measured rates. No barrier of a metal precursor, or on a nitride, was checked. As a rough test of energies, one molecule's ligand exchanges in r²SCAN+rVV10 released this share of a whole cycle's measured heat, which includes the film's condensation: 72% for Al₂O₃.", "In 97 random steps of this kind, searched with one potential, a second search with twice the tries found a path more than 0.1 eV lower, or one with no barrier, in 16, where barriers averaged 0.9 eV. Three slower ones hadn't ended, and neither search can find a mechanism that wasn't among its routes.", "On our structures, mostly of non-metals, VASP's single points repeated 133 of r²SCAN+rVV10's barriers to 0.008 eV on average (1% of their mean size), and 159 reaction energies to 0.012 eV (1%). A finer k-mesh moved such values by under 0.01 eV on average (under 1%), and by 0.17 eV at most.", "Energies are electronic ones, extrapolated to no smearing, with no zero-point, thermal or entropy terms and no spin–orbit coupling. They hold for this slab and coverage, and the slab's size wasn't varied for this case."], "doubts": ["Some of these results are doubtful; see the notes after them."], "reacting_bonds": {"site_and_mechanism": "at an OH bonded to three Y, with that group's own hydrogen", "bonds_to_form": ["H138–Cl140", "Hf139–O132"], "bonds_to_break": ["O132–H138"], "bonds_free_to_break_or_stay": ["Hf139–Cl140"]}, "outcome": "One saddle was found on the path. The path's largest rise is from the path's start to the products apart.", "values": [{"quantity": "barrier", "definition": "The energy of the saddle less that of the path's start.", "eV": {"r²SCAN+rVV10": 1.6, "HSE06-D3(BJ)": 1.69, "rev-vdW-DF2": 1.44, "RPBE": 1.33, "ωB97M-V": 1.66}, "agreement": "The slab's 4 methods with dispersion span 0.25 eV, or 16% of r²SCAN+rVV10's value.", "zero_point_term_to_add_eV": {"r²SCAN+rVV10": -0.12}}, {"quantity": "saddle's energy from the gas", "definition": "The energy of the saddle less that of the reactants apart. It's negative where the saddle lies below the gas's level.", "eV": {"r²SCAN+rVV10": -2.05, "HSE06-D3(BJ)": -2.24, "rev-vdW-DF2": -1.68, "RPBE": -0.35, "ωB97M-V": -2.17}, "agreement": "The slab's 4 methods with dispersion agree on the sign, and span 0.56 eV, or 27% of r²SCAN+rVV10's value. RPBE, without dispersion, has the same sign as r²SCAN+rVV10.", "zero_point_term_to_add_eV": {"r²SCAN+rVV10": -0.07}}, {"quantity": "reverse barrier, with further reactions", "definition": "The energy of the saddle less that of the path's end. It isn't that of the equation as written, since other bonds have changed too (in the path's end, Y102–Cl143 and O123–Hf139 formed, and Hf139–Cl143 parted).", "eV": {"r²SCAN+rVV10": 0.1, "HSE06-D3(BJ)": 0.09, "rev-vdW-DF2": 0.1, "RPBE": 0.06, "ωB97M-V": 0.03}, "agreement": "The slab's 4 methods with dispersion span 0.07 eV.", "zero_point_term_to_add_eV": {"r²SCAN+rVV10": -0.01}}, {"quantity": "largest rise", "definition": "Each method's own largest rise from one state to a later one, between the reactants and the products, among the states that it calculated. In r²SCAN+rVV10 it's from the path's start to the products apart.", "eV": {"r²SCAN+rVV10": 1.99, "HSE06-D3(BJ)": 2.04, "rev-vdW-DF2": 1.74, "RPBE": 1.33, "ωB97M-V": 2.05}, "agreement": "The slab's 4 methods with dispersion span 0.31 eV, or 16% of r²SCAN+rVV10's value.", "zero_point_term_to_add_eV": {"r²SCAN+rVV10": -0.15}}, {"quantity": "adsorption energy", "definition": "The energy of the path's start less that of the reactants apart. It's negative where the gas binds. The value includes a change of the surface's own, in which Y111–O132 parted. Only places near the reacting sites were searched.", "eV": {"r²SCAN+rVV10": -3.66, "HSE06-D3(BJ)": -3.93, "rev-vdW-DF2": -3.12, "RPBE": -1.68, "ωB97M-V": -3.83}, "agreement": "The slab's 4 methods with dispersion agree on the sign, and span 0.81 eV, or 22% of r²SCAN+rVV10's value. RPBE, without dispersion, has the same sign as r²SCAN+rVV10.", "zero_point_term_to_add_eV": {"r²SCAN+rVV10": 0.05}}, {"quantity": "reaction energy", "definition": "The energy of the products apart less that of the reactants apart. It's negative where the step releases energy. The surface after was relaxed from this path's end, and may not be in its lowest form.", "eV": {"r²SCAN+rVV10": -1.67, "HSE06-D3(BJ)": -1.88, "rev-vdW-DF2": -1.38, "RPBE": -0.4, "ωB97M-V": -1.78}, "agreement": "The slab's 4 methods with dispersion agree on the sign, and span 0.50 eV, or 30% of r²SCAN+rVV10's value. RPBE, without dispersion, has the same sign as r²SCAN+rVV10.", "zero_point_term_to_add_eV": {"r²SCAN+rVV10": -0.1}}, {"quantity": "reaction energy before anything leaves, with further reactions", "definition": "The energy of the path's end less that of the reactants apart. It isn't that of the equation as written, since other bonds have changed too (in the path's end, Y102–Cl143 and O123–Hf139 formed, and Hf139–Cl143 parted).", "eV": {"r²SCAN+rVV10": -2.15, "HSE06-D3(BJ)": -2.32, "rev-vdW-DF2": -1.78, "RPBE": -0.42, "ωB97M-V": -2.2}, "agreement": "The slab's 4 methods with dispersion agree on the sign, and span 0.54 eV, or 25% of r²SCAN+rVV10's value. RPBE, without dispersion, has the same sign as r²SCAN+rVV10.", "zero_point_term_to_add_eV": {"r²SCAN+rVV10": -0.07}}, {"quantity": "desorption energy of what leaves, with further reactions", "definition": "The energy of the products apart less that of the path's end. It includes the surface's relaxation afterwards, and no barrier to it was searched for. It isn't that of the equation as written, since other bonds have changed too (in the path's end, Y102–Cl143 and O123–Hf139 formed, and Hf139–Cl143 parted).", "eV": {"r²SCAN+rVV10": 0.48, "HSE06-D3(BJ)": 0.44, "rev-vdW-DF2": 0.4, "RPBE": 0.01, "ωB97M-V": 0.42}, "agreement": "The slab's 4 methods with dispersion agree on the sign, and span 0.08 eV, or 17% of r²SCAN+rVV10's value.", "zero_point_term_to_add_eV": {"r²SCAN+rVV10": -0.04}}], "rate_constants": {"about": "log₁₀ of rates in s⁻¹ over one saddle at one site, by harmonic transition-state theory. Each takes its method's energies, and r²SCAN+rVV10's quantum vibrations of the atoms that the zero-point terms cover, with those under 50 cm⁻¹ raised to that. The spread is that of the methods with dispersion. It isn't the whole error, since tunnelling, other paths, anharmonic motion and the other atoms' entropy are left out. None is given where a barrier is too low for the theory, or from a molecule that the method binds by under 3kT. They haven't been checked against measurements, and aren't rates of growth or etching.", "tables": [{"of": "From the path's start over the saddle. The molecule can desorb instead, so this doesn't rank gases by how readily they react. The products lie above this saddle, so the whole step can be far slower.", "rates": [{"celsius": 100, "log10_per_second": {"r²SCAN+rVV10": -6.7, "HSE06-D3(BJ)": -7.9, "rev-vdW-DF2": -4.6, "RPBE": -3.0, "ωB97M-V": -7.5}, "spread_in_decades": 3.3}, {"celsius": 200, "log10_per_second": {"r²SCAN+rVV10": -2.4, "HSE06-D3(BJ)": -3.3, "rev-vdW-DF2": -0.7, "RPBE": 0.6, "ωB97M-V": -3.0}, "spread_in_decades": 2.6}, {"celsius": 300, "log10_per_second": {"r²SCAN+rVV10": 0.5, "HSE06-D3(BJ)": -0.3, "rev-vdW-DF2": 1.9, "RPBE": 2.9, "ωB97M-V": 0.0}, "spread_in_decades": 2.2}, {"celsius": 400, "log10_per_second": {"r²SCAN+rVV10": 2.5, "HSE06-D3(BJ)": 1.8, "rev-vdW-DF2": 3.7, "RPBE": 4.5, "ωB97M-V": 2.0}, "spread_in_decades": 1.9}]}]}, "notes": ["A separate search over sites and conformers found no product of this equation alone that lies more than 0.05 eV below this path's."], "states": {"about": "All of these are r²SCAN+rVV10's, unless a key names another method. An atom's number is its place in the cell, and a bonded neighbour is any atom within about 1.3 times the sum of the covalent radii, which at a saddle can be a mere contact. Energies count from the surface before the step, with any arriving gas far away. An imaginary wavenumber is from DFT's curvature along a direction that the optimiser's model gave, so its size is a lower limit. Stiff vibrations are the harmonic ones above 1300 cm⁻¹, of the atoms around the reacting bonds alone. A slab's gap and edges are those of the whole thin slab at its k-points, surface states and underside included, so they aren't the material's own. Where a molecule has no bound empty level, its LUMO is a state of its box. The dipole is the whole cell's, and is positive where its positive end is on top.", "in_order": [{"state": "the surface before the step", "is": "a minimum", "lengths_Å": {"O132–H138": 0.96}, "stiff_vibrations_per_cm": [3837], "bonded_neighbours_Å": {"O132": "H138 0.96, Y116 2.41, Y111 2.50, Y102 2.79", "H138": "O132 0.96"}, "bader_charges_e": {"O132": -1.35, "H138": 0.54}, "gap_eV": {"r²SCAN+rVV10": 3.87, "HSE06-D3(BJ)": 4.67}, "band_edges_from_the_vacuum_eV": {"r²SCAN+rVV10": {"highest_filled": -5.13, "lowest_empty": -1.26}, "HSE06-D3(BJ)": {"highest_filled": -5.8, "lowest_empty": -1.14}}, "dipole_e_Å": 0.03}, {"state": "the arriving gas", "is": "a molecule of HfCl₄", "lengths_Å": {"Hf139–Cl140": 2.3}, "bonded_neighbours_Å": {"Hf139": "Cl141 2.30, Cl140 2.30, Cl142 2.30, Cl143 2.30", "Cl140": "Hf139 2.30"}, "bader_charges_e": {"Hf139": 2.39, "Cl140": -0.6}, "homo_lumo_gap_eV": {"r²SCAN+rVV10": 5.88, "HSE06-D3(BJ)": 6.82}}, {"state": "the path's start", "is": "a minimum", "energy_eV": -3.66, "lengths_Å": {"H138–Cl140": 2.63, "Hf139–O132": 2.16, "O132–H138": 0.97, "Hf139–Cl140": 2.42}, "stiff_vibrations_per_cm": [3739], "bonded_neighbours_Å": {"O132": "H138 0.97, Hf139 2.16, Y102 2.56", "H138": "O132 0.97", "Hf139": "O123 2.00, O132 2.16, Cl141 2.40, Cl140 2.42, Cl142 2.45, Cl143 2.73", "Cl140": "Hf139 2.42"}, "bader_charges_e": {"O132": -1.32, "H138": 0.57, "Hf139": 2.56, "Cl140": -0.7, "sum over the atoms from the gas": -0.33}, "gap_eV": {"r²SCAN+rVV10": 3.94, "HSE06-D3(BJ)": 4.73}, "dipole_e_Å": -1.5, "other_bonds_since_the_reactants": "Y102–Cl143, Y110–Cl142 and O123–Hf139 formed, and Y111–O132 parted"}, {"state": "the saddle", "is": "a saddle", "energy_eV": -2.05, "lengths_Å": {"H138–Cl140": 1.29, "Hf139–O132": 1.92, "O132–H138": 2.61, "Hf139–Cl140": 2.9}, "angles_deg": {"O132–H138–Cl140": 112, "Hf139–Cl140–H138": 77, "H138–O132–Hf139": 78, "Cl140–Hf139–O132": 85}, "imaginary_wavenumber_per_cm": 189, "stiff_vibrations_per_cm": [2857], "bonded_neighbours_Å": {"O132": "Hf139 1.92, Y102 2.55, Y116 2.63", "H138": "Cl140 1.29", "Hf139": "O132 1.92, O123 1.95, Cl141 2.42, Cl142 2.56, Cl143 2.67, Cl140 2.90", "Cl140": "H138 1.29, Hf139 2.90"}, "bader_charges_e": {"O132": -1.33, "H138": 0.34, "Hf139": 2.48, "Cl140": -0.32}, "gap_eV": {"r²SCAN+rVV10": 3.93, "HSE06-D3(BJ)": 4.71}, "dipole_e_Å": -0.96, "other_bonds_since_the_reactants": "Y102–Cl143, Y110–Cl142 and O123–Hf139 formed, and Y111–O132 parted"}, {"state": "the path's end", "is": "a minimum", "energy_eV": -2.15, "lengths_Å": {"H138–Cl140": 1.33, "Hf139–O132": 1.9, "O132–H138": 3.33, "Hf139–Cl140": 2.82}, "stiff_vibrations_per_cm": [2343], "bonded_neighbours_Å": {"O132": "Hf139 1.90, Y102 2.48, Y116 2.70", "H138": "Cl140 1.33", "Hf139": "O132 1.90, O123 1.96, Cl141 2.40, Cl142 2.57, Cl143 2.81, Cl140 2.82", "Cl140": "H138 1.33, Hf139 2.82"}, "bader_charges_e": {"O132": -1.31, "H138": 0.38, "Hf139": 2.48, "Cl140": -0.4}, "gap_eV": {"r²SCAN+rVV10": 3.93, "HSE06-D3(BJ)": 4.72}, "dipole_e_Å": -0.98, "other_bonds_since_the_reactants": "Y102–Cl143, Y110–Cl142 and O123–Hf139 formed, and Y111–O132 and Hf139–Cl143 parted"}, {"state": "the surface after the step", "is": "a minimum", "lengths_Å": {"Hf139–O132": 1.91}, "bonded_neighbours_Å": {"O132": "Hf139 1.91, Y116 2.52, Y102 2.54", "Hf139": "O132 1.91, O123 1.94, Cl141 2.41, Cl143 2.55, Cl142 2.59"}, "bader_charges_e": {"O132": -1.32, "Hf139": 2.47}, "gap_eV": {"r²SCAN+rVV10": 3.92, "HSE06-D3(BJ)": 4.7}, "band_edges_from_the_vacuum_eV": {"r²SCAN+rVV10": {"highest_filled": -6.17, "lowest_empty": -2.25}, "HSE06-D3(BJ)": {"highest_filled": -6.85, "lowest_empty": -2.15}}, "dipole_e_Å": -1.11, "other_bonds_since_the_reactants": "Y102–Cl143, Y110–Cl142 and O123–Hf139 formed, and Y111–O132 parted"}, {"state": "the leaving gas", "is": "a molecule of HCl", "lengths_Å": {"H138–Cl140": 1.28}, "stiff_vibrations_per_cm": [2968], "bonded_neighbours_Å": {"H138": "Cl140 1.28", "Cl140": "H138 1.28"}, "bader_charges_e": {"H138": 0.29, "Cl140": -0.29}, "homo_lumo_gap_eV": {"r²SCAN+rVV10": 7.77, "HSE06-D3(BJ)": 8.29}}]}, "structures": {"about": "Positions in Å of the reacting groups and the atoms that hold them, with the vacuum along +z. The slab is periodic in its plane, so two bonded atoms may be printed a cell apart. The minima and saddles are r²SCAN+rVV10's.", "the path's start": "Y102 -1.89 9.90 14.12; Y110 0.17 12.91 14.50; Y116 -5.81 9.82 14.55; O123 -2.02 11.99 15.20; O132 -3.42 9.87 16.17; H138 -3.42 9.19 16.86; Hf139 -2.14 11.34 17.09; Cl140 -2.39 10.05 19.12; Cl141 -3.84 12.92 17.73; Cl142 -0.20 12.76 17.59; Cl143 -0.33 9.41 16.44", "the saddle": "Y102 -1.95 9.87 14.09; Y110 0.16 12.89 14.52; Y116 -5.71 9.81 14.65; O123 -2.05 12.04 15.17; O132 -3.52 9.89 16.09; H138 -2.84 8.71 18.32; Hf139 -2.36 11.19 16.90; Cl140 -2.64 9.56 19.28; Cl141 -3.94 12.66 17.98; Cl142 -0.29 12.45 17.69; Cl143 -0.54 9.27 16.52", "the path's end": "Y102 -1.95 9.88 14.10; Y110 0.16 12.89 14.53; Y116 -5.73 9.81 14.63; O123 -2.05 12.06 15.17; O132 -3.44 9.90 16.07; H138 -1.18 9.18 18.40; Hf139 -2.36 11.21 16.91; Cl140 -2.00 9.73 19.28; Cl141 -3.96 12.59 18.04; Cl142 -0.24 12.50 17.58; Cl143 -0.40 9.22 16.50"}, "notes_on_the_results": {"doubts": ["By the path's end, Y102–Cl143 and O123–Hf139 formed, and Hf139–Cl143 parted too. The equation doesn't show that, and the energies include it.", "Another proposed path, which might be lower, came to nothing in DFT. It reacted in another way first.", "One of the potential's lowest adsorbed complexes reacted as DFT relaxed it, by this step or another, so there may be a way with no barrier, or a deeper well before the saddle.", "At the saddle none of the step's own bonds is clearly forming or breaking: each is either well beyond a bond's length or little changed by the unstable mode, in which H138 moves most. So it's either a very loose saddle or that of another motion on the way, such as a group's turning. Values that rest on it are this path's, and a better path may lie lower."]}, "run_times": ["search for the step's paths with the learned potential PET-MAD and D3(BJ) (143 atoms): 9,304 s on 16 vCPUs (AMD EPYC).", "first guesses at the step's saddles with the learned potential PET-MAD and D3(BJ) (143 atoms): 488 s on 16 vCPUs (AMD EPYC).", "searches for saddles and their ends with a learned potential, and not DFT, 3 runs (143 atoms): 15 to 306 s each on one shared H100.", "turning groups about their bonds, with no energies: 3 s on 4 vCPUs (AMD EPYC).", "relaxations with a learned potential, and not DFT, 2 runs (141 to 143 atoms): 43 to 44 s each on one shared H100.", "checks of the proposed structures with the learned potential PET-MAD and D3(BJ), 2 runs (143 atoms): 36 to 485 s each on 8 vCPUs (AMD EPYC, Intel Xeon).", "r²SCAN+rVV10 relaxation in our DFT code, with the learned potential PET-MAD choosing the steps, 10 runs (138 to 143 atoms): 83 to 299 s each on 16 vCPUs (AMD EPYC).", "r²SCAN+rVV10 single point in our DFT code, with a search for lower electronic states, 13 runs (138 to 143 atoms): 122 to 284 s each on 16 vCPUs (AMD EPYC, Intel Xeon).", "r²SCAN+rVV10 relaxation of a molecule in our DFT code, with the learned potential PET-MAD choosing the steps, 2 runs (2 to 5 atoms): 17 to 25 s each on 8 vCPUs (AMD EPYC).", "r²SCAN+rVV10 single point of a molecule in our DFT code, with a search for lower electronic states, 2 runs (2 to 5 atoms): 24 to 31 s each on 8 vCPUs (AMD EPYC).", "r²SCAN+rVV10 search for saddles and their ends in our DFT code, with the learned potential PET-MAD choosing the steps (143 atoms): 3,472 s on 16 vCPUs (AMD EPYC).", "search for the lowest product with the learned potential PET-MAD and D3(BJ) (143 atoms): 435 s on 16 vCPUs (Intel Xeon).", "rev-vdW-DF2 single point of a molecule in our DFT code, with a search for lower electronic states, 2 runs (2 to 5 atoms): 22 to 24 s each on 8 vCPUs (AMD EPYC, Intel Xeon).", "RPBE single point of a molecule in our DFT code, with a search for lower electronic states, 2 runs (2 to 5 atoms): 8 to 10 s each on 8 vCPUs (AMD EPYC).", "HSE06-D3(BJ) single point of a molecule in our DFT code, with a search for lower electronic states, 2 runs (2 to 5 atoms): 19 to 24 s each on 8 vCPUs (AMD EPYC, Intel Xeon).", "ωB97M-V single point of a molecule in our DFT code, with a search for lower electronic states, 2 runs (2 to 5 atoms): 49 to 58 s each on 8 vCPUs (AMD EPYC, Intel Xeon).", "rev-vdW-DF2 single point in our DFT code, with a search for lower electronic states (138 atoms): 97 s on 16 vCPUs (Intel Xeon).", "RPBE single point in our DFT code, with a search for lower electronic states (138 atoms): 65 s on 16 vCPUs (AMD EPYC).", "HSE06-D3(BJ) single point in our DFT code, with a search for lower electronic states (138 atoms): 17 s on one H200.", "ωB97M-V single point in our DFT code, with a search for lower electronic states (138 atoms): 40 s on one H200.", "rev-vdW-DF2 single points on 4 structures in our DFT code, with a search for lower electronic states (143 atoms): 499 s on 16 vCPUs (AMD EPYC).", "RPBE single points on 4 structures in our DFT code, with a search for lower electronic states (143 atoms): 211 s on 16 vCPUs (AMD EPYC).", "HSE06-D3(BJ) single points on 4 structures in our DFT code, with a search for lower electronic states (143 atoms): 77 s on one H200.", "ωB97M-V single points on 4 structures in our DFT code, with a search for lower electronic states (143 atoms): 249 s on one H200.", "r²SCAN+rVV10 force constants by finite differences in our DFT code, 5 runs (138 to 143 atoms): 311 to 1,573 s each on 16 vCPUs (AMD EPYC).", "r²SCAN+rVV10 force constants by finite differences in our DFT code, 2 runs (2 to 5 atoms): 43 to 82 s each on 8 vCPUs (AMD EPYC, Intel Xeon)."]}